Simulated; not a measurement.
{"formula": "C28H26Cl6N4Pt", "space_group": "P-1", "property": "orbital make-up of the electronic states", "method": {"name": "r²SCAN+rVV10, with Löwdin's projections of the states", "program": "our DFT code", "known_error": "In our tests on 61 crystals, our DFT code and VASP agreed within 0.05 eV on a centre and 1 point on a share nine times in ten, but another choice of orbitals often changes a share by 10 to 60% of itself, and typically moves a centre by 0.1 eV, or by 0.3 for an early metal's d and 0.7 for a metal's p."}, "notes": ["Our DFT code projects the states on free atoms' orbitals, made orthogonal by Löwdin's method, and our own script averages over energy, so counts and shares are approximate.", "A shell's centre is the mean energy of the middle 80% of its filled states, over all its element's atoms, and its marks are the means around their 10% and 90% points. Its count includes its share of the bonds, so a formally empty shell has one too.", "Energies are from the valence-band top, and states are counted down to −12 eV. A shell may have gaps between its marks, so its centre is a mean and needn't be a level. Weight in a distant band can pull a mark far out, and the centre too.", "The shares of the highest filled and the lowest empty state are means over any states that are degenerate with them. Those within 0.3 eV can differ, since a flatter band nearby can outweigh that state.", "The rest of the states lies in shells that aren't named, such as most elements' outer s, or in no orbital, as between the atoms. Most metals' empty p shells aren't projected on, so their neighbours' counts and shares take in part of that weight.", "These states are calculated without spin–orbit coupling, which would split Pt 5d.", "The remaining notes are on the crystal's structure and ground state.", "In a crystal of molecules, the gap in r²SCAN+rVV10 was typically 35 to 45% narrower than by G₀W₀ in our tests."], "caution": "Some of these results are doubtful; see the notes after them.", "values": {"filled_shells": {"N 2p": {"electrons_per_atom": 3.6, "centre_eV": -5.11, "lower_mark_eV": -10.5, "upper_mark_eV": -0.7}, "H 1s": {"electrons_per_atom": 0.7, "centre_eV": -5.31, "lower_mark_eV": -9.9, "upper_mark_eV": -3.1}, "Pt 5d": {"electrons_per_atom": 8.0, "centre_eV": -3.24, "lower_mark_eV": -4.8, "upper_mark_eV": -0.2}, "C 2p": {"electrons_per_atom": 2.8, "centre_eV": -4.81, "lower_mark_eV": -9.2, "upper_mark_eV": -1.3}, "Cl 3p": {"electrons_per_atom": 5.4, "centre_eV": -1.57, "lower_mark_eV": -4.4, "upper_mark_eV": -0.3}}, "shares_within_0.3_eV_of_the_valence_band_top_percent": {"Cl 3p": 44, "C 2p": 27, "Pt 5d": 22, "N 2p": 4, "H 1s": 1, "the rest": 1}, "shares_within_0.3_eV_of_the_conduction_band_bottom_percent": {"Cl 3p": 46, "Pt 5d": 34, "C 2p": 10, "N 2p": 3, "H 1s": 1, "the rest": 6}, "shares_of_the_highest_filled_state_percent": {"C 2p": 56, "Cl 3p": 25, "Pt 5d": 10, "N 2p": 7, "H 1s": 1, "the rest": 1}, "shares_of_the_lowest_empty_state_percent": {"Cl 3p": 52, "Pt 5d": 38, "C 2p": 3, "H 1s": 1, "N 2p": 1, "the rest": 6}}, "structure": {"cell": {"a": 8.898, "b": 9.166, "c": 9.976, "alpha": 78.15, "beta": 65.03, "gamma": 77.08}, "sites": [["N", "2i", 0.2754, 0.3144, 0.4373], ["N", "2i", 0.3406, 0.3578, 0.667], ["H", "2i", 0.0926, 0.6508, 0.2135], ["H", "2i", 0.1017, 0.8253, 0.3744], ["H", "2i", 0.1465, 0.3876, 0.1556], ["H", "2i", 0.1807, 0.8606, 0.5764], ["H", "2i", 0.2666, 0.0546, 0.3909], ["H", "2i", 0.1992, 0.1154, 0.2396], ["H", "2i", 0.3082, 0.7479, 0.7636], ["H", "2i", 0.3382, 0.2549, 0.6437], ["H", "2i", 0.3888, 0.1308, 0.8526], ["H", "2i", 0.4099, 0.1109, 0.211], ["H", "2i", 0.4122, 0.5183, 0.8995], ["H", "2i", 0.4179, 0.8032, 0.2038], ["H", "2i", 0.4177, 0.2362, 0.9675], ["Pt", "1a", 0, 0, 0], ["C", "2i", 0.144, 0.5573, 0.2759], ["C", "2i", 0.1556, 0.7304, 0.4338], ["C", "2i", 0.1752, 0.4123, 0.2433], ["C", "2i", 0.1806, 0.5842, 0.3924], ["C", "2i", 0.1996, 0.7503, 0.5434], ["C", "2i", 0.2418, 0.2917, 0.3266], ["C", "2i", 0.2457, 0.4564, 0.4692], ["C", "2i", 0.2794, 0.134, 0.2905], ["C", "2i", 0.2676, 0.6246, 0.6222], ["C", "2i", 0.2848, 0.4795, 0.5873], ["C", "2i", 0.3171, 0.6372, 0.7359], ["C", "2i", 0.3753, 0.5098, 0.8112], ["C", "2i", 0.385, 0.3664, 0.7772], ["C", "2i", 0.4459, 0.2242, 0.8527], ["Cl", "2i", 0.0319, 0.2356, 0.0303], ["Cl", "2i", 0.1461, 0.0581, 0.7434], ["Cl", "2i", 0.2527, 0.8895, 0.0217]], "relaxed_in": "r²SCAN+rVV10", "starting_structure": "a measured one from the Crystallography Open Database"}, "ground_state": {"method": "r²SCAN+rVV10", "program": "our DFT code", "energy_above_hull_meV_per_atom": 183, "magnetic_order": "none"}, "notes_on_the_results": {"notes": ["What a shell has below the lowest energy that is counted, as in the 2s bands of N, O and F, is left out, so its count can be short. That limit may run through a band here, so the marks and centres of N 2p may depend on it."]}, "run_times": {"this_property": ["Our DFT code, r²SCAN+rVV10 single point with density of states (65 atoms, 36 k-points, 7×7×7 k-mesh for the density of states): 2.8 min on 16 vCPUs (AMD EPYC)."]}}